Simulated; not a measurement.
{"formula": "Mg2Al5", "space_group": "C2/c", "property": "relaxed structure and formation energy", "method": {"name": "r²SCAN", "program": "dft", "known_error": "On alloys and other crystals with few anions or none in our tests, it missed measured formation enthalpies by 0.05 eV per atom and volumes by 1.5% on average. Its competing phases and elements may have used any of our builds. Put on one zero, their energies agreed within 0.13 meV per atom in nine of ten, but about one magnetic run in fifty ended in another state."}, "notes": ["A learned potential took the relaxation's first steps, and DFT finished it. No distortion of lower symmetry was looked for, except any that an order of spins or orbitals brings, so the crystal may be unstable against one.", "The hull is built from a list of measured and predicted phases of these elements, in the same method. Most of those were relaxed by a learned potential and then loosely by DFT, which in a few left the potential's cell as it was.", "The states at the Fermi level are averaged over about 0.1 eV.", "A label such as Al1 counts that element's sites, in the structure's order.", "The formation energy is relative to hcp Mg and fcc Al."], "caution": "Some of these results are doubtful; see the notes after them.", "structure": {"cell": {"a": 12.991, "b": 5.038, "c": 7.523, "beta": 92.97}, "sites": [["Mg", "8f", 0.0735, 0.1655, 0.1062], ["Al", "4e", 0, 0.6584, 0.25], ["Al", "8f", 0.1484, 0.3401, 0.4633], ["Al", "8f", 0.2142, 0.1725, 0.8195]], "relaxed_in": "r²SCAN", "before_relaxation": {"source": "a calculated one from the Alexandria database", "space_group": "C2/c", "cell": {"a": 13.487, "b": 5.092, "c": 7.421, "beta": 93.79}, "sites": [["Mg", "8f", 0.074, 0.1619, 0.1069], ["Al", "4e", 0, 0.655, 0.25], ["Al", "8f", 0.1479, 0.3418, 0.4647], ["Al", "8f", 0.2149, 0.1741, 0.8203]]}}, "values": {"formation_energy_eV_per_atom": 0.048, "energy_above_hull_meV_per_atom": 59, "cohesive_energy_eV_per_atom": 3.01, "band_gap_eV": 0.0, "states_at_fermi_level_per_eV_per_atom": 0.36, "unenhanced_sommerfeld_coefficient_mJ_per_K2_per_mol_of_atoms": 0.85, "density_g_per_cm3": 2.48, "volume_Å3_per_atom": 17.56, "magnetic_order": "none", "dimensions_of_bonding": 3, "is_polar": false, "nearest_neighbours_Å": {"Al–Al": 2.82, "Mg–Al": 2.89}, "neighbours": {"Mg": "10 Al at 2.89 to 3.03 Å and 2 Mg at 2.94 and 2.96 Å [anticuboctahedron]", "Al1": "6 Mg (2 at 2.89, 2 at 2.93 and 2 at 2.95 Å) and 6 Al (2 at 2.92, 2 at 2.93 and 2 at 2.97 Å) [anticuboctahedron]", "Al2": "8 Al at 2.82 to 2.97 Å and 4 Mg at 2.90 to 3.03 Å [anticuboctahedron]", "Al3": "9 Al at 2.83 to 2.94 Å and 3 Mg (2 at 2.90 and 1 at 2.92 Å) [anticuboctahedron]"}, "lowest_mixture_of_other_formulas": [{"formula": "MgAl2", "space_group": "P6_3/mmc", "share_of_atoms": 0.857, "formation_energy_eV_per_atom": -0.012, "structure_is_from": "the Materials Project"}, {"formula": "Al", "share_of_atoms": 0.143}], "energy_above_that_mixture_meV_per_atom": 59}, "notes_on_the_results": {"notes": ["Learned potentials relaxed some other structures of this formula and put them higher, and DFT didn't calculate them, so one may still be lower. The nearest is in space group I4/mmm, and is estimated to lie about 30 meV per atom higher.", "The relaxed crystal is itself among the listed phases, one from Alexandria.", "No moments survive from a start with parallel spins."]}, "run_times": {"relaxation_and_ground_state": ["The learned potential PET-MAD, first guess at the structure, which DFT may not use (14 atoms): 13 s on 4 vCPUs (AMD EPYC).", "r²SCAN single point, 2 runs (14 atoms): 10 s (162 k-points, light settings) and 13 s (45 k-points, spin-polarised) on 4 vCPUs (AMD EPYC).", "r²SCAN single point, 2 runs (14 atoms): 7 s (384 k-points) and 9 s (162 k-points, spin-polarised, light settings) on 16 vCPUs (AMD EPYC).", "r²SCAN relaxation, 2 runs (14 atoms): 8 s (384 k-points, 4 steps) and 11 s (162 k-points, 5 steps) on 16 vCPUs (AMD EPYC).", "r²SCAN single point with band energies (14 atoms, 192 k-points, bands at 276 k-points): 10 s on 16 vCPUs (AMD EPYC).", "Together these used 14 vCPU-minutes."]}}